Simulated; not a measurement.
{"formula": "Y3Mg3Ir2Pt", "space_group": "P-62m", "property": "optical response and colour of a metal", "method": {"name": "r²SCAN", "program": "dft", "known_error": "In our tests on 21 metals, its reflectance near 633 nm missed the measured one by 4 percentage points in the median, but by 19 to 28 in copper, TiN and AuAl₂, and in an earlier test by 38 in VN."}, "notes": ["The spectrum is that of independent particles, without local fields or spin–orbit coupling. The free electrons' damping isn't calculated, but taken as 0.1 eV. The transitions between bands are smeared by 0.1 eV, and their lifetimes, which would smooth peaks and dips, are left out.", "A reflectance is a flat surface's at normal incidence, and the colour is that of its mirror reflection in daylight. They and ε are means over polarisations. The film is free-standing and has that mean ε, and the sunlight is AM1.5G. The sphere is far smaller than the wavelength, and a value for a range is a mean over photon energy.", "The lowest plasmon is taken as the first energy at which ε₁ rises through zero with an ε₂ under 2, or under 5 if that zero is sharp. The strongest peak of energy loss can lie far higher. Over 8 eV ε₁ often grazes zero, so the plasmon can be many eV wide, and another zero could have counted. Its energy hasn't been tested against measurement."], "values": {"unscreened_plasma_energy_of_free_electrons_eV": 3.04, "least_unscreened_plasma_energy_over_polarisations_eV": 2.64, "polarisation_of_plasmon_and_onset": "along c", "lowest_plasmon_eV": 9.02, "interband_onset_eV": null, "reflectance_percent": {"450 nm": 57, "550 nm": 54, "633 nm": 60, "650 nm": 61}, "permittivity_at_633_nm": {"ε1": -5.9, "ε2": 20}, "interband_ε2": {"0.5 eV": 57, "0.75 eV": 47, "1 eV": 39, "1.25 eV": 41, "1.5 eV": 28, "2 eV": 19, "3 eV": 13, "5 eV": 5.2}, "plasmonic_quality_−ε1/ε2_at_633_nm": 0.3, "colour_CIELAB": {"L*": 80, "a*": 3, "b*": 0, "C*": 3}, "sunlight_absorbed_by_an_opaque_piece_percent": 39, "daylight_through_a_10_nm_film_percent": 24, "width_of_hyperbolic_range_eV": 0.0, "absorption_of_a_small_sphere_in_water_um2_per_um3": {"400 to 700 nm": 16, "700 to 1350 nm": 4.4}, "mean_interband_ε2_from_800_to_2500_nm": 42}, "structure": {"cell": {"a": 7.299, "c": 4.031}, "sites": [["Y", "3f", 0.4132, 0, 0], ["Mg", "3g", 0.7533, 0, 0.5], ["Ir", "2d", "1/3", "2/3", 0.5], ["Pt", "1a", 0, 0, 0]], "relaxed_in": "r²SCAN", "starting_structure": "a calculated one from the Open Quantum Materials Database"}, "ground_state": {"method": "r²SCAN", "program": "dft", "energy_above_hull_meV_per_atom": 0, "magnetic_order": "none"}, "notes_on_the_results": {"notes": ["The free electrons' plasma energy is 3.04 eV (2.6 across c and 3.7 along c). The plasmon is given for light polarised along c, where the crystal conducts best. That polarisation's ε₁ first rises through zero at 1.13 eV, but with an ε₂ of 19 that is too damped to count as a plasmon. The lowest zero that is sharp, or has little loss, is the plasmon at 9.02 eV.", "For light polarised along c, the ε₂ of the transitions between bands is already over 1 at 0.3 eV, the lowest energy that is looked at, so no onset is given. A clear window, in which it stays under 1 just above the plasmon, is looked for only where the plasmon lies under 5 eV.", "At 633 nm, depending on the polarisation, it reflects 63% across c and 55% along c, a contrast of 8 points.", "The absorption of a small sphere of it in water has no strong, clear peak between 0.5 and 5 eV, but rises to 101 μm² per μm³ by 5 eV. The sphere's plasmon needs ε₁ near −3.5 and a small ε₂.", "From 0.48 eV to 1.13 eV, ε₁ is negative for one polarisation and positive for another, and that is the widest of several such stretches. But to count as hyperbolic it has to be larger in size than ε₂ in both, and no such range is 0.05 eV wide. Within that stretch it comes nearest at 0.74 eV, where ε is 14 + 52i across c and −25 + 46i along c."]}, "run_times": {"this_property": ["r²SCAN single point with independent-particle optics (9 atoms, 396 k-points, 144 bands, k·p interpolation between the k-points): 97 s on 4 vCPUs (AMD EPYC)."]}}